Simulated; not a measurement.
{"formula": "Mg2TiPd3", "space_group": "P4/mmm", "property": "electric field gradients and quadrupole couplings", "method": {"name": "r²SCAN", "program": "our DFT code", "known_error": "In our tests on 74 crystals, 83 quadrupole couplings of various elements lay typically 10% from the measured ones, and within 25% four times in five, though small ones can be far off."}, "notes": ["The gradients are for atoms at rest. Vzz is the tensor's principal value of largest size. A coupling is the size of eQVzz/h, for the isotope's tabulated quadrupole moment Q (Stone, IAEA, INDC(NDS)-0833, 2021). A site's number counts its element's sites in the structure's order."], "caution": "Some of these results are doubtful; see the notes after them.", "structure": {"cell": {"a": 3.116, "c": 9.832}, "sites": [["Mg", "2g", 0, 0, 0.3342], ["Ti", "1a", 0, 0, 0], ["Pd", "1d", 0.5, 0.5, 0.5], ["Pd", "2h", 0.5, 0.5, 0.1549]], "relaxed_in": "r²SCAN", "starting_structure": "a calculated one from the Alexandria database"}, "values": {"sites": {"Mg": {"Vzz_1e21_V_per_m2": -0.45, "asymmetry": 0.0, "isotope": "25Mg", "quadrupole_coupling_size_MHz": 2.14, "highest_NQR_line_MHz": 0.643}, "Ti": {"Vzz_1e21_V_per_m2": 0.31, "asymmetry": 0.0, "Vzz_axis": "along c", "isotope": "49Ti", "quadrupole_coupling_size_MHz": 1.88, "highest_NQR_line_MHz": 0.402}, "Pd1": {"Vzz_1e21_V_per_m2": 2.02, "asymmetry": 0.0, "isotope": "105Pd", "quadrupole_coupling_size_MHz": 32.2, "highest_NQR_line_MHz": 9.67}, "Pd2": {"Vzz_1e21_V_per_m2": -2.16, "asymmetry": 0.0, "isotope": "105Pd", "quadrupole_coupling_size_MHz": 34.5, "highest_NQR_line_MHz": 10.4}}}, "ground_state": {"method": "r²SCAN", "program": "our DFT code", "energy_above_hull_meV_per_atom": 9, "magnetic_order": "none"}, "notes_on_the_results": {"notes": ["At Ti, a coarser mesh of k-points changes the gradient by 14%.", "The gradient at Pd1 and Pd2 is what is left of large parts that cancel. In our repeats of gradients over 0.3 × 10²¹ V/m² that passed our other checks, our DFT code's and VASP's sizes differed by over a quarter at 3 of 36 sites of Pd and 12 of 55 of Pt.", "At Mg, Pd1 and Pd2, a coarser mesh of k-points may change the gradient by up to a quarter, or by 0.04 × 10²¹ V/m² where it is small."]}, "run_times": {"this_property": ["Our DFT code, r²SCAN single point with electric field gradients (6 atoms, 4,056 k-points): 12 s on 16 vCPUs (AMD EPYC).", "Our DFT code, r²SCAN single point with electric field gradients (6 atoms, 1,936 k-points): 17 s on 4 vCPUs (AMD EPYC).", "Together these used 4.3 vCPU-minutes."]}}